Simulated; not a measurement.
{"formula": "W2Si", "space_group": "Fddd", "property": "plasma frequency and Fermi velocity", "method": {"name": "r²SCAN", "program": "The DFT code and BoltzTraP2 26.3.1", "known_error": "In our tests on 28 metals, its plasma frequencies missed the measured ones by 13% in the median and were mostly too high, most of all in the magnets Fe and FeSn, at 1.7 and 2.6 times the measured."}, "notes": ["BoltzTraP2 interpolated the bands from 4357 irreducible k-points. The sums over the Fermi surface are at 300 K, without spin–orbit coupling. The plasma frequency is Drude's, unscreened. All electrons are taken to have one mean free path λ, which isn't calculated. Correlations that make electrons heavier are left out."], "values": {"plasma_frequency_eV": 3.32, "rms_fermi_velocity_1e5_m_per_s": 3.95, "resistivity_times_mean_free_path_1e-16_ohm_m2": 18.8, "lowest_plasma_frequency_eV": 2.72, "highest_plasma_frequency_eV": 3.95, "resistivity_times_mean_free_path_along_best_axis_1e-16_ohm_m2": 14.1, "resistivity_times_mean_free_path_along_worst_axis_1e-16_ohm_m2": 26.3}, "structure": {"origin_choice": 2, "cell": {"a": 4.86, "b": 8.455, "c": 16.826}, "sites": [["W", "16f", 0.125, 0.2962, 0.125], ["W", "16g", 0.125, 0.125, 0.5453], ["Si", "16g", 0.125, 0.125, 0.001]], "relaxed_in": "r²SCAN", "starting_structure": "a calculated one from the Open Quantum Materials Database"}, "ground_state": {"method": "r²SCAN", "program": "dft", "energy_above_hull_meV_per_atom": 0, "magnetic_order": "none"}, "notes_on_the_results": {"notes": ["The plasma frequency is 3.95 eV along b, 3.19 along a and 2.72 along c, with a root mean square of 3.32. On their own k-mesh, these sums have 0.39 states per eV and atom at the Fermi level.", "The resistivity times λ is 14.1 × 10⁻¹⁶ Ω m² along b, 19.8 along a and 26.3 along c, with a harmonic mean of 18.8."]}, "run_times": {"this_property": ["r²SCAN single point with band energies, 12 runs (12 atoms, 320 k-points): from 11 s (bands at 97 k-points) to 42 s (bands at 1,452 k-points) on 16 vCPUs (AMD EPYC), summing to 4.3 min.", "BoltzTraP2, band interpolation and Boltzmann transport, 4 runs (12 atoms): from 3 s (6 bands, 97 irreducible k-points) to 14 s (7 bands, 1,513 irreducible k-points) on 4 vCPUs (AMD EPYC), summing to 27 s.", "BoltzTraP2, band interpolation and Boltzmann transport (12 atoms, 7 bands, 4,357 irreducible k-points): 77 s on 32 vCPUs (AMD EPYC).", "Together these used 1.9 vCPU-hours."]}}